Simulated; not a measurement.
{"formula": "MgCN2", "space_group": "P6_3/mmc", "property": "point defect", "of": {"defect": "Li on Mg's site"}, "method": {"name": "HSE06 supercell at one k-point, with the atoms held where r²SCAN left them after a search in PBEsol, and corrected for its size", "program": "VASP 6.6.1, with our DFT code for the band gap and the permittivities, and pydefect 0.10.1 for the correction", "known_error": "Only two deep acceptors' levels were checked, which were 0.06 and 0.13 eV deeper than measured; it binds localised holes less deeply than our study in r²SCAN, by up to 2 eV in the widest gaps."}, "notes": ["Charges from +1 to −1 were calculated, in a supercell of 72 atoms whose images lie 9.8 Å apart. There, at one mean-value k-point, away from Γ, VASP relaxed seven defect structures with PBEsol, and then, with r²SCAN, the best at each charge that the defect held. A relaxation stops, often at its first step in the second functional, once it is predicted to gain under 4 meV more in the first or 8 meV in the second, and that gain is counted. One that runs out of steps may have up to 50 meV left. The size correction (after Kumagai and Oba) uses a static permittivity of 6.0 to 12.1 by axis.", "Only the nearest neighbours are listed, so longer bonds may be left out.", "The remaining notes are on the crystal's structure and ground state.", "The gap in r²SCAN is typically 20 to 30% too narrow, by our tests."], "caution": "Some of these results are doubtful; see the notes after them.", "values": {"host_band_gap_eV": 4.97, "stable_charges": [0, -1], "further_charges_may_be_stable": true, "transition_levels": [{"charges": "0/-1", "above_valence_band_eV": null, "below_conduction_band_eV": null}]}, "structure": {"cell": {"a": 3.263, "c": 9.421}, "sites": [["Mg", "2a", 0, 0, 0], ["C", "2c", "1/3", "2/3", 0.25], ["N", "4f", "1/3", "2/3", 0.1202]], "relaxed_in": "r²SCAN", "starting_structure": "a calculated one from the Alexandria database"}, "ground_state": {"method": "r²SCAN", "program": "our DFT code", "energy_above_hull_meV_per_atom": 0, "magnetic_order": "none"}, "notes_on_the_results": {"notes": ["VASP then ran HSE06 on two of the defect's structures and on the perfect cell, with the atoms held. Those are the states that were stable in r²SCAN or might become so, and the hybrid hasn't tested any other charge. The valence-band top is the perfect cell's highest level, moved by r²SCAN's step from its k-point to the true top, and the gap of 5.0 eV is HSE06's by our DFT code.", "As the Fermi level rises through the gap, the defect's charge goes from 0 to −1. (0/−1) isn't settled: at a charge of 0, the study in r²SCAN, with self-interaction taken out, traps its hole, and the hybrid binds it less than that study does, and by under 0.6 eV if at all, on a structure from that study. It isn't known whether the defect can turn positive.", "Counting from the valence-band top, the study from r²SCAN's energies, in the same gap, has (0/−1) at 1.01 eV. That study's energy at a charge of 0 isn't plain r²SCAN's, whose self-interaction tends to spread a carrier. The trapped hole's energy is taken from its orbital, as calculated in the same structure without that carrier.", "At a charge of −1, it has 6 N at 2.28 Å, where Mg had 6 N at 2.20 Å.", "With self-interaction taken out, the study in r²SCAN traps a hole 1.01 eV from the valence-band top, at a charge of 0. Methods can differ by half an eV or more on such a carrier, even on one structure.", "These further numbers aren't settled. A state at a charge of 0 isn't counted, since a carrier is bound less than in r²SCAN with its self-interaction taken out. If it is counted, then by HSE06's own states, at 0 and −1, (0/−1) lies 0.37 eV above the valence-band top. The energy of so spread a hole depends on the cell. At its one k-point, the perfect crystal's highest filled level lies 0.19 eV below the valence-band top, and the hole gains up to 0.17 eV by exchange with itself.", "No starting structure put a second hole into the first one's distortion, so a state with two may lie lower than any here, which would deepen its level or add one.", "HSE06 often makes so wide a gap too narrow, by a few tenths of an eV or, in the widest, by over 2 eV, so levels may lie further from one edge or both than is given, and one just inside the true gap may be missed.", "Another form of this crystal is 1 meV per atom lower, so this one may be unstable to a distortion that this supercell can't hold."]}, "run_times": {"this_property": ["Our DFT code, r²SCAN single point (8 atoms, 147 k-points): 5 s on 4 vCPUs (AMD EPYC).", "Our DFT code, HSE06 single point (8 atoms, 72 k-points): 5 s on 16 vCPUs (Intel Xeon).", "Our DFT code, r²SCAN single point with band energies (8 atoms, 243 k-points, bands at 4 k-points): 3 s on 4 vCPUs (AMD EPYC).", "Our DFT code, r²SCAN DFPT Γ-point phonons, permittivity and Born charges with their ground state (8 atoms, 147 k-points, further k-points of its own for the field's response): 25 s on 4 vCPUs (AMD EPYC).", "pydefect, finite-size charge corrections, 10 runs: 2 to 5 s each on 4 vCPUs (AMD EPYC), summing to 31 s.", "Its runs, timed or not, include those on the perfect crystal, and the semilocal search for the defect's structures."]}}